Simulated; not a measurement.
{"formula": "CsRuInH6", "space_group": "P312", "property": "electric field gradients and quadrupole couplings", "method": {"name": "r²SCAN", "program": "dft", "known_error": "In our tests on 74 crystals, 83 quadrupole couplings of various elements lay typically 10% from the measured ones, and within 25% four times in five, though small ones can be far off."}, "notes": ["The gradients are for atoms at rest. Vzz is the tensor's principal value of largest size. A coupling is the size of eQVzz/h, for the isotope's tabulated quadrupole moment Q (Stone, IAEA, INDC(NDS)-0833, 2021).", "Spin–orbit coupling is left out, which can move the gradients at and beside In. In our tests it moved some heavy elements' by next to nothing, and Bi's in Bi₂Se₃ by over half.", "Our tests had no ²H.", "The remaining notes are on the crystal's structure and ground state.", "The gap in r²SCAN is typically 20 to 30% too narrow, by our tests."], "structure": {"cell": {"a": 4.726, "c": 6.773}, "sites": [["Cs", "1a", 0, 0, 0], ["Ru", "1d", "1/3", "2/3", 0.5], ["In", "1f", "2/3", "1/3", 0.5], ["H", "6l", 0.0839, 0.3759, 0.3407]], "relaxed_in": "r²SCAN", "starting_structure": "a calculated one from the Alexandria database"}, "values": {"sites": {"Cs": {"Vzz_1e21_V_per_m2": -15.5, "asymmetry": 0.0, "isotope": "133Cs", "quadrupole_coupling_size_MHz": 1.28, "highest_NQR_line_MHz": 0.275}, "Ru": {"Vzz_1e21_V_per_m2": -0.107, "asymmetry": 0.0, "isotope": "101Ru", "quadrupole_coupling_size_MHz": 1.19, "highest_NQR_line_MHz": 0.356}, "In": {"Vzz_1e21_V_per_m2": 28.6, "asymmetry": 0.0, "Vzz_axis": "along c", "isotope": "115In", "quadrupole_coupling_size_MHz": 534, "highest_NQR_line_MHz": 88.9}, "H": {"Vzz_1e21_V_per_m2": 1.1, "asymmetry": 0.23, "isotope": "2H", "quadrupole_coupling_size_MHz": 0.076, "highest_NQR_line_MHz": 0.062}}}, "ground_state": {"method": "r²SCAN", "program": "dft", "energy_above_hull_meV_per_atom": 12, "magnetic_order": "none"}, "notes_on_the_results": {"notes": ["By Löwdin's projections, In's p orbital along the axis of Vzz holds 0.39 electrons, and the two across it 0.62 each on average. These counts move charge from anions to cations, so they compare only between sites with like neighbours, and to about 0.03 electron. In our tests such counts followed large changes of a gradient, but not always those of about 10%."]}, "run_times": {"this_property": ["r²SCAN single point with electric field gradients (9 atoms, 384 k-points): 13 s on 4 vCPUs (Intel Xeon).", "r²SCAN single point (9 atoms, 384 k-points): 13 s on 4 vCPUs (Intel Xeon).", "Together these used 1.7 vCPU-minutes."]}}